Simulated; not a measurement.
{"material": "amorphous Ti₄₉Ge₃₉Si₁₂ oxide", "family": "optical oxide films and glasses", "design": {"base": "Ti", "second": "Ge", "second_percent": 39, "third": "Si", "third_percent": 12, "fourth": null, "fourth_percent": 0}, "nominal_atomic_percent": {"Ge": 13.0, "O": 66.67, "Si": 4.0, "Ti": 16.33}, "method": "One cell of this glass, which learned potentials quenched from the melt and DFT then relaxed. One cell's values scatter about the glass's. Springs kept the hot anions from pairing. So fast a quench leaves more disorder than a real glass has, and the composition may really crystallise or unmix. VASP then calculated the cells in r²SCAN+rVV10 at one k-point, without spin. A cell counts as relaxed if no force is over 0.15 eV/Å. A learned potential proposes how the ions follow a strain or a field, and directions in which it slides are pinned. That can leave one cell's modulus a fifth too high. The moduli are Voigt's averages, an upper bound. Neighbours are counted within 1.32 times the cation's usual distance to its three nearest anions, and their means are over the cations. The mean bond length averages each kind of bond's median. The formation energy is from the elements' crystals and molecules, whose runs had their own cutoff and k-meshes, with no correction. The electrons' responses are plain r²SCAN's. The spectrum is of independent electrons on a finer mesh, with the empty bands raised by HSE06's shift. Tauc's line is fitted where α is 30,000 to 200,000 per cm, and no gap is given where it ends well below the cells' lowest transitions. The index is at 633 nm, from ε∞ in a finite field, with that spectrum's dispersion.", "check_against_measurements": {"summary": "Against measurements on dense films and bulk glasses of oxides and oxynitrides, this method's mean error, and its root-mean-square error in a change, were: density 1% low and 5% (45 cases); Young's modulus 18% low and 21% (29 cases); index 1% high and 3% (34 cases); dielectric constant κ 3% low and 37% (76 cases); Tauc gap 13% low and 23% (31 cases, and 1 with no value). Over amorphous materials of all sorts, they were 1% high and 2% for 50 bond lengths, and 1% high and 13% for 53 coordination numbers. No formation energy or thermal conductivity was compared.", "properties": {"density": {"bar": "met", "least_change_taken_as_resolved": "12%"}, "Young's modulus": {"bar": "missed, with an error in a change of 21% (23% among films), against a bar of 11% and 64% for predicting no change", "least_change_taken_as_resolved": "26%"}, "refractive index": {"bar": "missed, with an error in a change of 4.1% among films, against a bar of 3.5% and 19% for predicting no change", "least_change_taken_as_resolved": "7%"}, "dielectric constant κ": {"bar": "missed, with an error in a change of 37% (45% among films), against a bar of 15% and 90% for predicting no change", "least_change_taken_as_resolved": "57%"}, "Tauc gap": {"bar": "missed, with an error in a change of 23%, against a bar of 9% and 39% for predicting no change", "least_change_taken_as_resolved": "26%"}, "mean bond length": {"bar": "missed, with an error in a change of 2.7% among films, against a bar of 2% and 22% for predicting no change", "least_change_taken_as_resolved": "4%"}, "mean coordination number": {"bar": "missed, with an error in a change of 13% (15% among films), against a bar of 10% and 69% for predicting no change", "least_change_taken_as_resolved": "17%"}}}, "atoms_in_the_cell": {"Ge": 13, "O": 66, "Si": 4, "Ti": 16}, "density_g_per_cm3": 3.59, "youngs_modulus_gpa": 68.35, "mean_coordination": 4.545, "mean_bond_length_angstrom": 1.806, "formation_energy_ev_per_atom": -2.607, "static_dielectric_constant": 10.804, "refractive_index": 1.929, "tauc_gap_ev": 4.711, "bulk_modulus_gpa": 45.202, "shear_modulus_gpa": 27.384, "electronic_dielectric_constant": 3.58, "hse06_gap_between_levels_at_gamma_ev": 4.413, "failures": [], "structure_from_the_learned_potential": {"cubic_cell_side_angstrom": 11.011, "positions_angstrom": {"Ge": [[6.782, 7.868, 6.798], [1.668, 5.235, 6.374], [5.772, 7.952, 10.977], [10.995, 9.965, 5.083], [6.096, 0.587, 3.707], [1.642, 5.358, 10.747], [0.819, 3.095, 8.536], [7.349, 0.595, 0.948], [9.158, 9.815, 1.994], [3.025, 0.401, 5.088], [1.03, 10.61, 0.924], [3.217, 8.317, 4.269], [6.681, 3.016, 5.499]], "O": [[3.365, 5.595, 6.561], [7.328, 4.28, 1.719], [5.679, 0.439, 7.861], [7.991, 9.927, 0.629], [6.208, 0.543, 10.597], [1.324, 10.625, 6.011], [2.638, 7.414, 2.872], [4.178, 2.686, 9.013], [0.4, 8.472, 4.294], [7.469, 2.647, 7.184], [0.811, 6.389, 7.385], [10.518, 0.163, 3.941], [0.972, 2.936, 2.432], [8.068, 4.166, 5.34], [1.606, 1.599, 8.906], [2.044, 0.63, 1.869], [2.186, 1.69, 4.305], [5.08, 7.786, 6.658], [10.964, 0.646, 10.979], [10.763, 10.64, 8.479], [7.276, 6.303, 7.362], [4.873, 7.739, 3.879], [10.118, 2.451, 8.527], [9.654, 9.752, 6.213], [9.77, 6.799, 5.74], [2.407, 9.744, 8.682], [3.153, 0.868, 6.828], [9.37, 3.066, 3.133], [5.221, 5.047, 9.132], [6.988, 6.967, 10.226], [6.19, 3.614, 3.825], [1.012, 5.346, 1.348], [7.907, 4.297, 9.626], [1.509, 7.036, 10.315], [2.158, 9.554, 0.189], [9.749, 7.722, 8.217], [4.071, 7.379, 0.247], [7.378, 9.093, 7.921], [6.03, 7.845, 1.685], [10.833, 9.547, 1.629], [9.79, 5.598, 3.114], [3.691, 2.649, 2.365], [4.583, 5.206, 2.217], [3.376, 7.368, 8.521], [7.193, 6.305, 3.63], [8.59, 0.464, 2.433], [7.312, 8.443, 5.283], [5.113, 3.083, 6.285], [1.338, 3.6, 6.932], [4.782, 0.839, 4.801], [3.021, 10.018, 4.02], [7.368, 1.42, 4.71], [3.171, 4.526, 10.7], [0.687, 4.41, 9.63], [5.498, 3.403, 0.215], [2.69, 7.989, 5.902], [5.336, 9.182, 9.841], [9.849, 2.169, 5.727], [1.029, 5.552, 4.763], [9.847, 4.009, 0.591], [9.664, 4.959, 7.559], [6.184, 1.432, 2.118], [8.438, 1.746, 0.022], [8.421, 10.891, 9.08], [8.714, 8.477, 2.991], [6.382, 9.989, 3.243]], "Si": [[3.638, 7.171, 6.974], [2.236, 1.996, 2.708], [4.504, 3.902, 10.045], [10.197, 6.453, 7.299]], "Ti": [[6.898, 5.638, 9.013], [6.466, 10.525, 9.163], [9.298, 1.571, 4.074], [4.618, 1.847, 7.489], [8.157, 3.592, 0.246], [6.919, 8.211, 3.547], [5.267, 3.512, 2.116], [9.091, 3.296, 6.927], [7.932, 4.763, 3.474], [2.771, 8.28, 10.009], [4.3, 6.944, 2.183], [1.606, 0.011, 7.912], [10.78, 4.237, 2.11], [9.833, 0.927, 9.641], [9.305, 9.478, 7.928], [10.74, 6.748, 4.269]]}}, "structure_relaxed_by_dft": {"cubic_cell_side_angstrom": 11.001, "positions_angstrom": {"Ge": [[6.766, 7.854, 6.798], [1.678, 5.218, 6.35], [5.759, 7.932, 10.96], [10.981, 9.956, 5.074], [6.088, 0.586, 3.703], [1.619, 5.391, 10.731], [0.827, 3.097, 8.532], [7.34, 0.597, 0.94], [9.147, 9.798, 1.983], [3.019, 0.404, 5.102], [1.031, 10.602, 0.931], [3.204, 8.306, 4.281], [6.684, 3.006, 5.493]], "O": [[3.378, 5.588, 6.531], [7.319, 4.254, 1.711], [5.688, 0.456, 7.837], [7.986, 9.911, 0.611], [6.2, 0.551, 10.571], [1.311, 10.621, 6.019], [2.618, 7.403, 2.875], [4.135, 2.698, 9.006], [0.422, 8.465, 4.29], [7.473, 2.634, 7.185], [0.829, 6.376, 7.371], [10.517, 0.16, 3.92], [0.975, 2.941, 2.432], [8.067, 4.175, 5.337], [1.598, 1.587, 8.915], [2.044, 0.628, 1.884], [2.173, 1.698, 4.321], [5.058, 7.817, 6.697], [10.955, 0.657, 10.982], [10.76, 10.617, 8.486], [7.271, 6.284, 7.35], [4.861, 7.723, 3.886], [10.115, 2.452, 8.52], [9.634, 9.739, 6.203], [9.781, 6.799, 5.732], [2.429, 9.71, 8.651], [3.151, 0.869, 6.842], [9.348, 3.073, 3.12], [5.223, 5.049, 9.121], [6.989, 6.946, 10.227], [6.2, 3.598, 3.816], [1.017, 5.374, 1.362], [7.922, 4.274, 9.626], [1.446, 7.074, 10.316], [2.172, 9.567, 0.18], [9.753, 7.718, 8.217], [4.052, 7.361, 0.238], [7.374, 9.082, 7.916], [6.001, 7.843, 1.687], [10.826, 9.519, 1.614], [9.772, 5.59, 3.116], [3.685, 2.65, 2.379], [4.592, 5.206, 2.214], [3.351, 7.309, 8.538], [7.178, 6.294, 3.607], [8.584, 0.466, 2.416], [7.3, 8.418, 5.278], [5.119, 3.101, 6.298], [1.349, 3.581, 6.92], [4.779, 0.849, 4.808], [3.031, 10.01, 4.028], [7.374, 1.412, 4.705], [3.153, 4.564, 10.692], [0.684, 4.426, 9.609], [5.456, 3.403, 0.216], [2.672, 7.98, 5.914], [5.335, 9.171, 9.823], [9.835, 2.163, 5.711], [1.026, 5.529, 4.739], [9.888, 3.999, 0.58], [9.666, 4.956, 7.553], [6.176, 1.442, 2.113], [8.441, 1.745, 0.014], [8.415, 10.892, 9.055], [8.706, 8.468, 3.001], [6.38, 9.978, 3.229]], "Si": [[3.626, 7.16, 6.983], [2.234, 1.995, 2.725], [4.475, 3.918, 10.033], [10.204, 6.452, 7.293]], "Ti": [[6.911, 5.617, 9.01], [6.465, 10.522, 9.14], [9.294, 1.569, 4.056], [4.607, 1.858, 7.491], [8.198, 3.587, 0.261], [6.904, 8.192, 3.538], [5.263, 3.501, 2.102], [9.088, 3.293, 6.921], [7.926, 4.75, 3.472], [2.753, 8.274, 9.996], [4.267, 6.934, 2.174], [1.605, 0.002, 7.92], [10.789, 4.253, 2.118], [9.835, 0.926, 9.627], [9.296, 9.473, 7.921], [10.737, 6.744, 4.252]]}}, "run_times": ["melt and quench on the learned potential PET-MAD-S 1.6 (with VASP's single points, to correct its pressure), 6 runs (99 to 102 atoms): 8,322 to 13,770 s each on 4 vCPUs (AMD EPYC).", "r²SCAN+rVV10 relaxation in VASP, 6 runs (99 to 102 atoms): 667 to 2,366 s each on 16 vCPUs (AMD EPYC, Intel Xeon).", "r²SCAN response to a field in VASP, 4 runs (99 to 102 atoms): 1,846 to 2,530 s each on 16 vCPUs (AMD EPYC, Intel Xeon).", "r²SCAN response to a field in VASP (again, by damped steps, as the Born charges had missed their sum rule), 3 runs (99 to 102 atoms): 2,871 to 5,921 s each on 16 vCPUs (AMD EPYC).", "r²SCAN+rVV10 force constants in VASP, 4 runs (99 to 102 atoms): 1,340 to 2,134 s each on 16 vCPUs (AMD EPYC, Intel Xeon).", "r²SCAN+rVV10 elastic constants in VASP, 5 runs (99 to 102 atoms): 2,053 to 5,278 s each on 16 vCPUs (AMD EPYC, Intel Xeon).", "HSE06 levels in VASP, 4 runs (99 to 102 atoms): 253 to 576 s each on 16 vCPUs (AMD EPYC, Intel Xeon).", "r²SCAN optical spectrum in VASP, 4 runs (99 to 102 atoms): 626 to 2,285 s each on 16 vCPUs (AMD EPYC, Intel Xeon).", "r²SCAN+rVV10 elastic constants in VASP, with no result: 3,981 s on 16 vCPUs (AMD EPYC)."]}